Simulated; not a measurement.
{"formula": "CsRbTlBr3", "space_group": "P2_1/m", "property": "refractive index and optical absorption", "method": {"name": "r²SCAN+rVV10 by independent particles, moved to HSE06's gap, without excitons, local fields, phonons or spin–orbit coupling", "program": "dft", "known_error": "In our tests on 54 crystals with direct gaps over 1.2 eV, it missed the refractive index measured below the gap by 3% on average, while Abbe numbers were about a quarter too high, and absorption near the edge was often only half the measured."}, "notes": ["If p, d or f levels of Tl form a band edge, spin–orbit coupling mixes them, which can brighten a weak or forbidden transition, though not one that parity forbids, and can shrink the spread between polarisations.", "The onsets share the error of HSE06's gap. In our tests on ten halides of Tl or Pb, HSE06 without spin–orbit coupling missed the measured gap by 0.3 eV on average, either way.", "In our tests on five halides of Tl or Pb, HSE06's gap with the coupling was 0.4 to 1.0 eV narrower than the measured one.", "Coordinates of k are in the reciprocal axes of the conventional cell.", "The remaining notes are on the crystal's structure and ground state.", "Without spin–orbit coupling, the gap in r²SCAN+rVV10 of a halide of Tl or Pb is typically about 10% too narrow.", "With spin–orbit coupling a gap in r²SCAN+rVV10 is usually too narrow, so it needn't be nearer the real one than the gap without."], "caution": "Some of these results are doubtful; see the notes after them.", "structure": {"cell": {"a": 8.508, "b": 4.683, "c": 12.646, "beta": 103.1}, "sites": [["Cs", "2e", 0.1547, 0.25, 0.194], ["Rb", "2e", 0.7351, 0.25, 0.4476], ["Tl", "2e", 0.3702, 0.25, 0.8619], ["Br", "2e", 0.0576, 0.25, 0.6673], ["Br", "2e", 0.5492, 0.25, 0.6586], ["Br", "2e", 0.7621, 0.25, 0.0095]], "relaxed_in": "r²SCAN+rVV10", "starting_structure": "a calculated one from the Alexandria database"}, "values": {"refractive_index_at_long_wavelengths": 1.78, "electronic_permittivity": 3.17, "refractive_index_at_589_nm": 1.83, "refractive_index_at_589_nm_by_polarisation": {"along b": 1.8, "at 37° from a": 1.83, "at 24° from c": 1.85}, "birefringence_at_long_wavelengths": 0.045, "birefringence_at_589_nm": 0.051, "abbe_number": 23, "onset_of_direct_absorption_at_1_per_μm_eV": 4.19, "onset_above_band_gap_eV": 0.11, "onset_of_direct_absorption_at_10_per_μm_eV": 4.89, "direct_absorption_at_589_nm_per_μm": 0, "efficiency_of_an_ideal_solar_cell_0.5_μm_thick_by_direct_absorption_percent": 0.0}, "ground_state": {"method": "r²SCAN+rVV10", "program": "dft", "energy_above_hull_meV_per_atom": 45, "magnetic_order": "none"}, "notes_on_the_results": {"notes": ["Every transition is moved up by 0.61 eV, which makes the least direct gap 4.19 eV, as in HSE06. The band gap in HSE06 is 4.08 eV, and without phonons nothing is absorbed between the two.", "The transition across r²SCAN+rVV10's least direct gap, at a point near k = (0.33, 0.47, −0.44), is weak: its Kane energy 2|p|²/m is 0.22 eV, as a mean over polarisations. Several states lie at each end, and the Kane energy is summed over those at one end. The first transition at that point whose mean Kane energy is 1 eV or more lies 1.56 eV higher.", "Some polarisation reaches 1 per μm at 4.19 eV, and at 4.54 eV all of them do, a spread of 0.35 eV. The first polarisation lies along b and the last at 15° from c, 90° apart.", "Up to 11 eV, the mean ε₂, smoothed by 0.1 eV, has peaks of 4.7 at 6.4 eV and 3.2 at 9.1 eV.", "Spin–orbit coupling, which is left out, narrows the least direct gap by 0.19 eV, and may move the onsets by as much."]}, "run_times": {"this_property": ["HSE06 single point with band energies (12 atoms, 12 k-points, bands at 11 k-points): 21 s on 16 vCPUs (Intel Xeon).", "r²SCAN+rVV10 single point with independent-particle optics (12 atoms, 36 k-points, 18-point k-mesh for the optics, 134 bands, k·p interpolation between the k-points): 74 s on 4 vCPUs (Intel Xeon).", "r²SCAN+rVV10 single point with independent-particle optics (12 atoms, 36 k-points, 1 k-point for the optics, 38 empty bands): 44 s on 4 vCPUs (Intel Xeon).", "Together these used 13 vCPU-minutes."]}}